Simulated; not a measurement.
{"formula": "NaSr2AcS4", "space_group": "P2/m", "property": "refractive index and optical absorption", "method": {"name": "r²SCAN+rVV10 by independent particles, moved to HSE06's gap, without excitons, local fields, phonons or spin–orbit coupling", "program": "dft", "known_error": "In our tests on 54 crystals with direct gaps over 1.2 eV, it missed the refractive index measured below the gap by 3% on average, while Abbe numbers were about a quarter too high, and absorption near the edge was often only half the measured."}, "notes": ["The onsets share the error of HSE06's gap. In our tests on 150 semiconductors to which it gave 1 to 4 eV, HSE06 missed the measured gap by 0.3 eV on average, and was up to about 1 eV too narrow in ionic ones.", "The remaining notes are on the crystal's structure and ground state.", "The gap in r²SCAN+rVV10 is typically 20 to 30% too narrow, by our tests."], "values": {"refractive_index_at_long_wavelengths": 2.12, "electronic_permittivity": 4.51, "refractive_index_at_589_nm": 2.21, "refractive_index_at_589_nm_by_polarisation": {"at 40° from a": 2.19, "along b": 2.21, "at 21° from c": 2.24}, "birefringence_at_long_wavelengths": 0.046, "birefringence_at_589_nm": 0.053, "abbe_number": 16, "onset_of_direct_absorption_at_1_per_μm_eV": 3.5, "onset_above_band_gap_eV": 0.71, "onset_of_direct_absorption_at_10_per_μm_eV": 3.9, "direct_absorption_at_589_nm_per_μm": 0, "efficiency_of_an_ideal_solar_cell_0.5_μm_thick_by_direct_absorption_percent": 2.1}, "structure": {"cell": {"a": 7.257, "b": 4.291, "c": 7.363, "beta": 108.87}, "sites": [["Na", "1a", 0, 0, 0], ["Sr", "1f", 0, 0.5, 0.5], ["Sr", "1g", 0.5, 0, 0.5], ["Ac", "1e", 0.5, 0.5, 0], ["S", "2m", 0.2508, 0, 0.7528], ["S", "2n", 0.256, 0.5, 0.2528]], "relaxed_in": "r²SCAN+rVV10", "starting_structure": "a calculated one from the Alexandria database"}, "ground_state": {"method": "r²SCAN+rVV10", "program": "dft", "energy_above_hull_meV_per_atom": 21, "magnetic_order": "none"}, "notes_on_the_results": {"notes": ["Every transition is moved up by 0.56 eV, which makes the least direct gap 2.79 eV, as in HSE06. That is also its band gap.", "The transition across r²SCAN+rVV10's least direct gap, at Γ, is weak: its Kane energy 2|p|²/m is 0.06 eV, as a mean over polarisations. The first transition at that point whose mean Kane energy is 1 eV or more lies 0.88 eV higher.", "Direct absorption that is under 1 per μm, but can still matter in a thick piece, begins at the least direct gap of 2.79 eV.", "Some polarisation reaches 1 per μm at 3.45 eV, and at 3.79 eV all of them do, a spread of 0.34 eV. The first polarisation lies along b and the last at 34° from c, 90° apart.", "Up to 10 eV, the mean ε₂, smoothed by 0.1 eV, has a peak of 7.6 at 7.6 eV.", "Sunlight (AM1.5G) offers 3.2 mA/cm² above the band gap of 2.79 eV, of which a film 500 nm thick on a mirror, with no reflection at its front, absorbs 0.9. With only the radiative loss of a perfect absorber with that gap, a film's efficiency would be 2.1%."]}, "run_times": {"this_property": ["HSE06 single point with band energies (8 atoms, 48 k-points, bands at 5 k-points): 14 s on 16 vCPUs (AMD EPYC).", "r²SCAN+rVV10 single point with independent-particle optics, 2 runs (8 atoms, 80 k-points): 64 s (1 k-point for the optics, 37 empty bands) and 12 min (62 empty bands, k·p interpolation between the k-points) on 4 vCPUs (Intel Xeon).", "Together these used 56 vCPU-minutes."]}}